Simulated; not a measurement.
{"film": "organosilicate glass (SiCOH) with one methyl group to each Si", "guest": "K", "method": "Plane-wave PAW DFT in our DFT code, at Γ, in fixed periodic cells with one added atom of the guest. Many starts were proposed by a learned potential, and r²SCAN found every structure here, with a cutoff of 330 eV, coarse grids and a held total spin. Energies are single points at those structures, with a free spin and the program's search for lower electronic states, in r²SCAN, r²SCAN+rVV10 and PBEsol at 570 eV, and in HSE06 and DD-PBE0 at 510 eV. (The cutoffs are smooth, and the program's warnings quote their upper ends, 10% higher.) Another method may prefer another site, spin or path than r²SCAN's. DD-PBE0 is PBE0 with 1/ε∞ of exact exchange, here 0.47. A full shell with a wide gap was tested for a magnetic state only in r²SCAN. There is no spin–orbit coupling, and no thermal or zero-point term. A cell's highest filled and lowest empty Kohn–Sham levels are given where they lie at the guest, shifted for its images, which can put them outside the gap.", "cells": "The film is modelled by 5 periodic cells, with no surface, which were chosen from 12 for a low energy and a wide gap. Each was built from chosen groups, with no dangling bond, by Wooten, Winer and Weaire's bond switching on our own rough springs, at a chosen 1.3 g/cm³, so its chemistry is assumed, and a deposited film has more defects. The learned potential PET-MAD-S 1.6 then relaxed each, with or without a brief anneal, and kept whichever of 70 or more local disturbances lowered it, and r²SCAN+rVV10 relaxed it to zero stress. This record uses 3 of them.", "check_against_measurements": "We found no measured energy of solution or charge level to check these against. Ten ions' bonds in silica, two silicate glasses and As₂Se₃ were a mean of 3.7% from those in X-ray absorption, and mostly too long, which missed our mark of 3%. The measured ions have compensating charges nearby, which these lack, and six are in a glass of another composition.", "known_errors": "Cells scatter by a median 0.14 eV, and in 10 trials another seed's first search moved the stablest energy by a mean of 0.15 eV (each about 6% of a typical one), and at worst by 0.65 eV. In cells four times as large, 9 energies at charge +1 moved by a mean of 0.02 eV (about 1%), 16 at +2 by 0.10 eV (2%), and 10 at higher charges by 0.25 eV (5%), and at worst by 0.53 eV. About a tenth of charged sites have a potential that is centred away from the guest, and can be further off. VASP's r²SCAN, at the same structures, differed from 21 energies of solution by a mean of 0.04 eV (1.5%). A search twice as hard found a site over 0.1 eV lower for 16 of 81 charges, and ended that much higher for 3. Real films have rarer and deeper sites, and other defects, than a few small cells do, and their density may differ.", "film_alone": {"atoms_in_a_cell": {"Si": 22, "C": 22, "O": 33, "H": 66}, "density_g_per_cm3": 1.5, "r²SCAN_permittivity_at_Γ_as_a_median_of_three_cells": {"static": 3.07, "optical": 2.14}, "gap_at_Γ_eV": {"r²SCAN": 6.06, "r²SCAN+rVV10": 5.91, "PBEsol": 5.47, "HSE06": 6.88, "DD-PBE0": 9.55}}, "definitions": "An energy of solution is that of moving one atom from its own crystal (bcc K, relaxed in each semilocal method on a dense mesh), or from the vacuum, to the lowest site found in a cell. Any electrons go to or from the middle of that method's gap. A real contact sets another Fermi level, and each eV higher adds the charge × 1 eV, so a negative energy needn't mean that the metal dissolves. A charge is the whole cell's, and needn't be the guest's oxidation state. Its images are corrected by Kumagai and Oba's scheme. Charges from 0 to +1 were tried. A learned potential relaxed over 100 starts in a cell, in its voids and its bonds, and at each charge r²SCAN relaxed the lowest few and some others. The guest replaces no atom, so a slow reaction with the film could end lower. A charge has values only if r²SCAN leaves no loose electron, hole or spin in the film in at least half of the cells, though the film's own bonds may take up or give a pair of electrons. A level under 0 or over the gap lies in a band. Two of the film's atoms count as bonded up to 0.33 Å over their covalent radii's sum, unless both are Si, Ge, B or P and they share two or more N, O or C neighbours. A bond is listed as broken or made only if their distance also changes by over 0.5 Å, and a metal's contacts with metals, Si or Ge aren't listed.", "stablest_charge_at_mid-gap": {"r²SCAN": "+1", "r²SCAN+rVV10": "+1", "PBEsol": "+1", "HSE06": "+1", "DD-PBE0": "+1"}, "its_mean_energy_of_solution_eV": {"from_its_crystal": {"r²SCAN": -1.41, "r²SCAN+rVV10": -1.62, "PBEsol": -1.25}, "from_the_free_atom": {"r²SCAN": -2.25, "r²SCAN+rVV10": -2.54, "PBEsol": -2.18, "HSE06": -2.21, "DD-PBE0": -2.57}}, "references'_moments_μB": {"the_free_atom": 1.0}, "methods_agree_on": {"the_sign_from_its_crystal": true, "the_sign_from_the_free_atom": true}, "by_charge": {"+1": {"mean_from_its_crystal_eV": {"r²SCAN": -1.41, "r²SCAN+rVV10": -1.62, "PBEsol": -1.25}, "mean_from_the_free_atom_eV": {"r²SCAN": -2.25, "r²SCAN+rVV10": -2.54, "PBEsol": -2.18, "HSE06": -2.21, "DD-PBE0": -2.57}, "r²SCAN_lowest_sites": {"cell 1": {"from_its_crystal_eV": -1.46, "charge_correction_in_that_eV": 0.56, "film's_bonds_changed": "none", "neighbours_Å": "O 2.58, O 2.70, O 2.72, O 2.74, O 2.81, O 2.97, O 2.97, O 3.12, O 3.16", "guest's_Bader_charge_e": 0.87, "cell's_moment_μB": 0, "atoms_within_3.6_Å_of_the_guest_xyz": "O -1.53 -0.81 1.92; O 2.20 -0.37 -1.52; O 0.90 -0.19 2.56; O 0.41 1.29 -2.38; O -1.97 0.22 -2.00; O -0.79 -2.07 -1.97; O -1.37 2.51 0.81; O 2.97 0.03 0.95; O -2.73 -1.56 -0.28; Si -0.64 -0.15 3.12; Si -2.25 -1.37 -1.82; Si 3.08 -1.02 -0.30; Si -1.19 1.48 -2.66; Si 2.02 1.00 -2.38; O 2.30 -2.35 0.20; Si -2.68 -1.80 1.33; Si 2.49 0.18 2.51"}, "cell 2": {"from_its_crystal_eV": -1.28, "charge_correction_in_that_eV": 0.57, "film's_bonds_changed": "none", "neighbours_Å": "H 2.66, H 2.77, H 2.77, H 2.78, O 2.83, O 2.87, O 2.96", "guest's_Bader_charge_e": 0.91, "cell's_moment_μB": 0, "atoms_within_3.6_Å_of_the_guest_xyz": "H 0.34 -2.58 0.53; H -2.01 0.75 -1.75; H -0.96 -1.79 -1.89; H -0.47 0.76 2.64; O 2.23 1.73 0.27; O 1.08 1.69 -2.06; O -2.76 -0.71 0.80; H 0.74 -1.56 -2.45; H -1.64 1.89 1.92; C -1.51 1.08 2.64; Si 1.57 2.72 -0.88; C -0.28 -1.84 -2.74; H 0.24 -1.81 2.79; O 0.23 3.34 -0.20; H 1.48 -0.58 3.10; H 3.27 -1.24 0.23; C -3.08 0.72 -1.55; C -0.15 -3.54 0.40; H -0.96 -3.43 -0.33"}, "cell 3": {"from_its_crystal_eV": -1.48, "charge_correction_in_that_eV": 0.56, "film's_bonds_changed": "none", "neighbours_Å": "O 2.77, H 2.81, O 2.82, H 2.83, O 2.85, O 2.89, O 2.95", "guest's_Bader_charge_e": 0.9, "cell's_moment_μB": 0, "atoms_within_3.6_Å_of_the_guest_xyz": "O -1.62 2.13 0.70; H -2.32 0.26 -1.55; O 1.84 -2.00 0.75; H 0.32 -0.82 2.69; O 0.62 2.04 1.88; O 2.49 0.38 1.41; O -2.21 -1.81 0.74; H -1.20 1.41 -2.34; C -2.20 1.29 -1.91; H 2.67 1.43 -1.28; H 0.57 3.02 -1.18; C -0.61 -1.23 3.07; Si -1.39 -2.51 1.99; Si -0.84 2.75 2.00; Si 3.13 -1.10 1.22; H -1.29 -0.40 3.28; Si 2.14 1.68 2.35"}}}}, "charges_with_no_value": {"0": "In r²SCAN an electron lies in the film, away from the guest, in most or all of the cells."}, "run_times": ["the guest's starting places, by geometry alone, 3 runs: 21 to 23 s each on 4 vCPUs (AMD EPYC).", "relaxations with a learned potential, and not DFT, 12 runs (144 atoms): 7 to 43 s each on one shared H100.", "relaxations at each charge, in r²SCAN at the searches' cutoff, in our DFT code, 3 runs (144 atoms): 536 to 611 s each on 8 vCPUs (AMD EPYC, Intel Xeon).", "single points in r²SCAN, then r²SCAN+rVV10, then PBEsol, with the search for lower states, in our DFT code, 6 runs (143 to 144 atoms): 48 to 97 s each on 8 vCPUs (AMD EPYC, Intel Xeon).", "single points in HSE06, then DD-PBE0, with the search for lower states, in our DFT code, 6 runs (143 to 144 atoms): 13 to 22 s each on one H200.", "relaxations of the film with the guest taken out, in r²SCAN at the searches' cutoff, in our DFT code, 3 runs (143 atoms): 64 to 90 s each on 4 vCPUs (AMD EPYC).", "the free atom in r²SCAN, in our DFT code (1 atoms): 40 s on 8 vCPUs (AMD EPYC).", "the free atom in r²SCAN+rVV10, in our DFT code (1 atoms): 37 s on 8 vCPUs (AMD EPYC).", "the free atom in PBEsol, in our DFT code (1 atoms): 19 s on 8 vCPUs (AMD EPYC).", "the free atom in HSE06, in our DFT code (1 atoms): 25 s on 8 vCPUs (AMD EPYC).", "the free atom in DD-PBE0, in our DFT code (1 atoms): 44 s on 8 vCPUs (AMD EPYC).", "the guest's own crystal, relaxed in r²SCAN, in our DFT code (1 atoms): 12 s on 8 vCPUs (AMD EPYC).", "the guest's own crystal, relaxed in r²SCAN+rVV10, in our DFT code (1 atoms): 15 s on 8 vCPUs (AMD EPYC).", "the guest's own crystal, relaxed in PBEsol, in our DFT code (1 atoms): 11 s on 8 vCPUs (AMD EPYC)."]}